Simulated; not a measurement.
{"formula": "MoFeGe", "space_group": "F-43m", "property": "infrared spectrum", "method": {"name": "r²SCAN, from the harmonic vibrations at Γ and the Born charges", "program": "dft", "known_error": "In our tests of r²SCAN on 200 measured infrared and Raman lines of 41 crystals, half of the frequencies were within 1.6% and nine in ten within 7%, soft ones worst, but no intensity was compared with a measurement."}, "notes": ["By symmetry, the optical modes are 2T2, seen in both Raman and infrared spectra.", "Only a few kinds of bond are examined in naming a mode's motion, so it may also stretch others.", "The lines are at their harmonic, transverse frequencies. Stability away from Γ wasn't calculated. Intensities are areas, averaged over directions and for a mole of the formula as it's written. A relative one has the largest as 100. Only the main shares of the kinetic energy are given.", "The remaining notes are on the crystal's structure and ground state.", "r²SCAN puts the magnetic metals Cr, Fe and Co too low in energy beside many of their compounds, so one that has been made can seem unstable, most of all where that element is among its competing phases.", "In an intermetallic compound, boride, carbide or silicide of a transition metal, the gap in r²SCAN can be too wide as well as too narrow."], "caution": "Some of these results are doubtful; see the notes after them.", "structure": {"cell": {"a": 5.581}, "sites": [["Mo", "4a", 0, 0, 0], ["Fe", "4c", 0.25, 0.25, 0.25], ["Ge", "4b", 0.5, 0.5, 0.5]], "relaxed_in": "r²SCAN", "starting_structure": "a calculated one from the Alexandria database"}, "values": {"infrared_active_lines": 2, "strongest_line_cm-1": null}, "ground_state": {"method": "r²SCAN", "program": "dft", "energy_above_hull_meV_per_atom": 70, "magnetic_order": "none"}, "notes_on_the_results": {"notes": ["In r²SCAN the gap is only 0.05 eV, under our limit of 0.1 eV, below which the response to a field may not be converged. So the spectrum's numbers are only as calculated, and none but the number of lines counts as a value.", "The Born charges, as means over directions and each element's atoms, are 7.22 for Mo, −8.81 for Fe and 1.59 for Ge. A flat surface's strongest phonon polariton, at which the permittivity is −1, lies at 390 cm⁻¹.", "The highest longitudinal wave lies at 392 cm⁻¹."]}, "run_times": {"this_property": ["r²SCAN DFPT Γ-point phonons, permittivity and Born charges with their ground state (3 atoms, 8×8×8 k-mesh, 11×11×11 k-mesh for the density and further k-points of its own for the field's response): 20 s on 4 vCPUs (AMD EPYC)."]}}